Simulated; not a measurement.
{"formula": "Ba2Pd3In6", "space_group": "P-62m", "property": "Bader charges", "method": {"name": "r²SCAN, with Bader's analysis of the density", "program": "our DFT code", "known_error": "In our tests on over 100 crystals, our DFT code's and VASP's mean charges of an element differed by 0.01 e in the median, and by about 0.3 e at most, in perchlorates, where our DFT code's match a calculation with all the electrons."}, "notes": ["Sites are numbered by element in the order of the structure's list, and are given only where an element's atoms differ by 0.05 e or more.", "A Bader charge is not an oxidation state: in a salt it's usually smaller, and in an alloy it also counts how the atoms share the space.", "Our own script averages the atoms' charges, and gives any maximum of the density on a bond between two like atoms of a non-metal or metalloid to those atoms.", "Electrons between the atoms, as in an electride, count as an atom's unless the density has a maximum there."], "values": {"mean_charges_e": {"Ba": 1.27, "Pd": -0.93, "In": 0.04}, "charges_of_unlike_sites_e": {"In1": -0.06, "In2": 0.14}, "mean_basin_volumes_Å3": {"Ba": 27.5, "Pd": 26.4, "In": 25.7}}, "structure": {"cell": {"a": 8.419, "c": 4.698}, "sites": [["Ba", "2c", "1/3", "2/3", 0], ["Pd", "3g", 0.3665, 0, 0.5], ["In", "3f", 0.202, 0, 0], ["In", "3g", 0.6987, 0, 0.5]], "relaxed_in": "r²SCAN", "starting_structure": "a calculated one from the Alexandria database"}, "ground_state": {"method": "r²SCAN", "program": "our DFT code", "energy_above_hull_meV_per_atom": 63, "magnetic_order": "none"}, "run_times": {"this_property": ["Our DFT code, r²SCAN single point with Bader charges (11 atoms, 396 k-points): 50 s on 4 vCPUs (AMD EPYC)."]}}